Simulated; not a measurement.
{"formula": "Ti3WAl2", "space_group": "P4/mmm", "property": "magnetic moments under pressure", "method": {"name": "r²SCAN, from cells of slightly less and more volume with the shape and atoms relaxed, at 0 K", "program": "dft", "known_error": "In our tests of r²SCAN on three strongly magnetic metals, the net moment's fall with pressure was within 12% of the measured one in two of them, but three times too small in YFe₂, and in 29 crystals whose d ln m/d ln V was 1 or more, another meta-GGA found no magnetic order in half, and typically differed by a factor of two in the rest."}, "notes": ["The values leave out spin–orbit coupling."], "caution": "The crystal's structure or ground state is in some doubt; see the notes after the results.", "values": {"log_moment_slope_with_log_volume": 4.89, "hydrostatic_bulk_modulus_GPa": 140}, "structure": {"cell": {"a": 3.236, "c": 9.226}, "sites": [["Ti", "1a", 0, 0, 0], ["Ti", "2g", 0, 0, 0.3424], ["W", "1d", 0.5, 0.5, 0.5], ["Al", "2h", 0.5, 0.5, 0.1744]], "relaxed_in": "r²SCAN", "starting_structure": "a calculated one from the Alexandria database"}, "ground_state": {"method": "r²SCAN", "program": "dft", "energy_above_hull_meV_per_atom": 21, "magnetic_order": "antiferromagnetic", "kind_of_order_is_decided_in_this_method": false}, "notes_on_the_results": {"notes": ["With 2% less and more volume (steps of 0.02 in ln V), and the shape and atoms relaxed, in the same magnetic order, the pressure changes by +2.91 and −2.69 GPa, which is a bulk modulus of 140 GPa. Each 1% of volume changes a by 0.29% and c by 0.41%.", "The integral of the spin density's size, which is 0.08 μB per atom, changes by −8.91% when squeezed and by +10.63% when stretched, so d ln m/d ln V is 4.89.", "The remaining notes are on the crystal's structure and ground state.", "The magnetic order is undecided, since the lowest states are too close to rank with confidence. Only some starts reach its moments, and DFT often gives such a metal moments that the real one lacks, so this one's may not be real."]}, "run_times": {"this_property": ["r²SCAN relaxation in a fixed cell, 5 runs (12 atoms, 484 k-points, spin-polarised): from 17 s (2 steps) to 35 s (4 steps) on 16 vCPUs (AMD EPYC), summing to 2.1 min."]}}